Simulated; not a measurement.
{"formula": "SrLa14Y", "space_group": "P4/mmm", "property": "Bader charges", "method": {"name": "r²SCAN, with Bader's analysis of the density", "program": "our DFT code", "known_error": "In our tests on over 100 crystals, our DFT code's and VASP's mean charges of an element differed by 0.01 e in the median, and by about 0.3 e at most, in perchlorates, where our DFT code's match a calculation with all the electrons."}, "notes": ["Sites are numbered by element in the order of the structure's list, and are given only where an element's atoms differ by 0.05 e or more.", "A Bader charge is not an oxidation state: in a salt it's usually smaller, and in an alloy it also counts how the atoms share the space.", "Our own script averages the atoms' charges, and gives any maximum of the density on a bond between two like atoms of a non-metal or metalloid to those atoms.", "Electrons between the atoms, as in an electride, count as an atom's unless the density has a maximum there.", "The remaining notes are on the crystal's structure and ground state.", "r²SCAN can give a metal moments that are too large, or that the real one lacks, and can choose the wrong order."], "values": {"mean_charges_e": {"Sr": 0.89, "La": -0.05, "Y": -0.15}, "charges_of_unlike_sites_e": {"La1": 0.0, "La2": -0.04, "La3": 0.02, "La4": -0.08, "La5": -0.07}, "mean_basin_volumes_Å3": {"Sr": 26.0, "La": 40.0, "Y": 38.4}}, "structure": {"cell": {"a": 7.641, "c": 10.685}, "sites": [["Sr", "1a", 0, 0, 0], ["La", "1b", 0, 0, 0.5], ["La", "1d", 0.5, 0.5, 0.5], ["La", "2e", 0, 0.5, 0.5], ["La", "2f", 0, 0.5, 0], ["La", "8r", 0.2583, 0.2583, 0.257], ["Y", "1c", 0.5, 0.5, 0]], "relaxed_in": "r²SCAN", "starting_structure": "a calculated one from the Alexandria database"}, "ground_state": {"method": "r²SCAN", "program": "our DFT code", "energy_above_hull_meV_per_atom": 19, "magnetic_order": "antiferromagnetic"}, "run_times": {"this_property": ["Our DFT code, r²SCAN single point with Bader charges (32 atoms, 196 k-points, spin-polarised): 6.5 min on 16 vCPUs (Intel Xeon)."]}}